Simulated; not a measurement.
{"formula": "Ru2Ge3", "space_group": "P-4c2", "property": "Bader charges", "method": {"name": "r²SCAN, with Bader's analysis of the density", "program": "our DFT code", "known_error": "In our tests on over 100 crystals, our DFT code's and VASP's mean charges of an element differed by 0.01 e in the median, and by about 0.3 e at most, in perchlorates, where our DFT code's match a calculation with all the electrons."}, "notes": ["Sites are numbered by element in the order of the structure's list, and are given only where an element's atoms differ by 0.05 e or more.", "A Bader charge is not an oxidation state: in a salt it's usually smaller, and in an alloy it also counts how the atoms share the space.", "Our own script averages the atoms' charges, and gives any maximum of the density on a bond between two like atoms of a non-metal or metalloid to those atoms.", "The remaining notes are on the crystal's structure and ground state.", "A real form can lie above another if it is made at high pressure or temperature. DFT can also misrank two forms, as r²SCAN puts rutile above anatase, and hcp Co above bcc.", "In an intermetallic compound, boride, carbide or silicide of a transition metal, the gap in r²SCAN can be too wide as well as too narrow."], "values": {"mean_charges_e": {"Ru": -0.38, "Ge": 0.26}, "charges_of_unlike_sites_e": {"Ge1": 0.18, "Ge2": 0.29}, "mean_basin_volumes_Å3": {"Ru": 16.3, "Ge": 14.6}}, "structure": {"cell": {"a": 5.736, "c": 9.278}, "sites": [["Ru", "2a", 0, 0, 0.25], ["Ru", "2d", 0.5, 0.5, 0], ["Ru", "4i", 0, 0.5, 0.1233], ["Ge", "4e", 0.3265, 0.3265, 0.25], ["Ge", "8j", 0.1517, 0.2823, 0.9143]], "relaxed_in": "r²SCAN", "starting_structure": "a calculated one from the Materials Project"}, "ground_state": {"method": "r²SCAN", "program": "our DFT code", "energy_above_hull_meV_per_atom": 6, "magnetic_order": "none"}, "notes_on_the_results": {"notes": ["The remaining notes are on the crystal's structure and ground state.", "The crystal lies 6 meV per atom above another structure of this formula, one from the Materials Project in space group Pbcn."]}, "run_times": {"this_property": ["Our DFT code, r²SCAN single point with Bader charges (20 atoms, 128 k-points): 70 s on 4 vCPUs (Intel Xeon)."]}}